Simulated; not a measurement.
{"formula": "GdPd2Ge2", "space_group": "I4/mmm", "property": "altermagnetism and spin splitting", "method": {"name": "r²SCAN", "program": "dft", "known_error": "Its classing of a given order agreed with a second analysis for all 137 antiferromagnets in our tests, so it is as sure as the calculated order and structure."}, "notes": ["In the calculated order, spins are opposed in half of the Gd–Gd pairs at 4.26 Å and in half at 5.90 Å. The real crystal's pattern can be another.", "The remaining notes are on the crystal's structure and ground state.", "r²SCAN can choose the wrong magnetic order in a metal."], "values": {"is_altermagnet": false, "largest_spin_moment_within_a_sphere_μB": 7.13}, "structure": {"cell": {"a": 4.258, "c": 10.14}, "sites": [["Gd", "2a", 0, 0, 0], ["Pd", "4d", 0, 0.5, 0.25], ["Ge", "4e", 0, 0, 0.3799]], "relaxed_in": "r²SCAN", "starting_structure": "a calculated one from the Materials Project"}, "ground_state": {"method": "r²SCAN", "program": "dft", "energy_above_hull_meV_per_atom": 0, "magnetic_order": "antiferromagnetic"}, "notes_on_the_results": {"notes": ["It isn't an altermagnet, since a translation takes one spin's atoms to the other's, which makes the two spins' bands the same at every k-point. None of the orders that were searched is one."]}}